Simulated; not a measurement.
{"material": "amorphous Ti₇₁Nb₉Te₂₀ oxide", "nominal_atomic_percent": {"Nb": 2.96, "O": 67.16, "Te": 6.57, "Ti": 23.32}, "how_its_cells_were_made": "The learned potential PET-MAD-S 1.6 cooled 6 melts of about 100 atoms (starting temperature 2900 to 3300 K) at 63 to 72 K/ps, with its pressure corrected to DFT's, to 45% of their starting temperature, and then to 300 K in a few ps. VASP, in r²SCAN+rVV10 without spin, then relaxed each glass's atoms and volume at 0 K. Springs kept the hot anions from pairing. So fast a quench leaves more disorder than a real glass has, and the composition may really crystallise or unmix.", "cell": "Number 3 of 6. One cell's values scatter about the glass's.", "atoms_in_the_cell": {"Nb": 2, "O": 67, "Te": 7, "Ti": 24}, "structure": {"method": "A learned potential's quench, last relaxed in r²SCAN+rVV10 by our DFT code.", "cubic_cell_side_angstrom": 11.009, "positions_angstrom": {"Nb": [[9.67, 4.11, 3.1], [4.2, 5.41, 3.55]], "O": [[2.55, 8.9, 2.15], [0.05, 1.81, 5.88], [1.52, 5.56, 5.88], [9.33, 9.15, 6.61], [0.15, 3.75, 7.48], [5.68, 4.02, 5.09], [6.94, 0.19, 4.6], [6.67, 0.85, 2.06], [4.27, 1.74, 1.16], [2.94, 0.33, 2.83], [10.07, 8.29, 8.88], [0.53, 1.39, 2.78], [5.88, 4.2, 10.53], [4.9, 9.85, 3.33], [2.87, 6.31, 2.67], [8.36, 4.76, 4.56], [8.27, 4.17, 9.41], [1.62, 1.73, 8.44], [8.8, 0.69, 7.64], [2.51, 2.83, 6.27], [8.95, 10.62, 1.97], [5.95, 8.15, 7.15], [10.97, 6.12, 2.7], [9.54, 10.83, 4.43], [10.9, 8.71, 3.44], [8.62, 8.13, 0.71], [3.44, 7.25, 7.63], [8.81, 2.42, 3.24], [6.86, 6.34, 5.69], [3.44, 10.89, 9.11], [0.06, 10.87, 8.27], [3.97, 9.9, 5.6], [6.45, 5.1, 7.76], [4.84, 4.32, 2.08], [0.35, 7.8, 0.94], [9.75, 5.84, 7.9], [3.92, 2.47, 9.86], [0.72, 3.89, 10.02], [3.35, 4.69, 8.25], [2.28, 3.26, 1.32], [3.25, 3.96, 4.23], [1.73, 0.66, 0.12], [3.26, 5.05, 10.86], [9.74, 7.1, 5.29], [8.05, 3.08, 6.85], [4.52, 10.23, 0.71], [1.45, 10.62, 4.86], [0.91, 7.94, 6.9], [3.36, 7.78, 10.69], [10.03, 5.9, 10.66], [4.17, 6.38, 5.41], [6.05, 10.72, 6.98], [7.55, 9.33, 8.92], [5.18, 6.56, 9.17], [8.55, 5.7, 2.31], [5.98, 0.38, 9.66], [10.57, 3.78, 1.47], [0.02, 3.9, 4.29], [4.75, 2.47, 7.15], [5.92, 6.43, 3.25], [2.21, 8.07, 4.46], [4.74, 1.54, 4.17], [1.41, 9.27, 9.81], [8.01, 8.31, 3.73], [9.38, 10.54, 10.29], [1.4, 6.48, 9.38], [9.77, 2.47, 9.04]], "Te": [[8.07, 9.94, 0.45], [4.14, 8.43, 1.22], [7.92, 2.21, 8.5], [1.16, 4.66, 0.65], [6.83, 5.54, 9.63], [5.88, 9.71, 5.22], [5.74, 9.65, 8.52]], "Ti": [[2.89, 9.8, 4.08], [10.93, 1.66, 7.72], [1.99, 1.42, 1.73], [4.32, 3.68, 0.49], [10.22, 7.44, 7.06], [3.28, 2.91, 8.12], [7.55, 6.51, 3.92], [4.4, 0.73, 10.43], [4.93, 0.63, 2.61], [5.21, 6.56, 7.05], [1.64, 0.01, 9.43], [0.44, 7.84, 10.06], [10.18, 4.52, 9.06], [9.29, 9.99, 8.34], [1.01, 3.83, 5.88], [9.51, 8.81, 4.62], [9.72, 6.73, 1.21], [1.12, 7.55, 2.77], [4.28, 2.8, 5.36], [2.36, 7.12, 6.09], [7.19, 4.5, 5.96], [0.12, 0.69, 4.42], [3.25, 6.26, 9.36], [8.09, 0.71, 3.23]]}}, "density": {"method": "The volume that VASP's r²SCAN+rVV10 gave after the learned potential's quench.", "known_error": "It was 4% from the measured density (root mean square) in 45 oxide glasses and dense films.", "g_per_cm3": 4.11}, "thermal_conductivity": {"method": "Calculated by the harmonic theory of Allen and Feldman, in r²SCAN+rVV10 without spin, by our plane-wave PAW DFT code. That relaxed the cell's atoms again at its volume, to 0.003 eV/Å, and found its force constants by perturbation theory, at 500 eV and Γ. They were interpolated to 4×4×4 wavevectors, with the long-ranged forces of the Born charges. A mode's diffusivity sums its couplings to the others by the heat flux, and we gave that sum's delta function a Gaussian's standard deviation of 1.2 meV, which is four spacings of the lower half of the modes. The modes have Bose–Einstein statistics, and the structure is frozen at every temperature. Anharmonicity, the long free paths of sound waves, any electrons' heat and a film's interfaces are left out.", "known_error": "It usually reads low, and it failed its check on films. For about 55 bulk oxide glasses at room temperature, it gave a median 0.8 of the measured value, and 0.65 to 1.1 for eight in ten. About a quarter of those were measured as diffusivities, which we multiplied by our own heat capacities. For 19 oxide and nitride films the median was 0.8 too, but that range was 0.5 to 1.6, and it predicted the changes between one laboratory's films no better than assuming none. In–Zn and In–Ga–Zn oxides read 0.45 to 0.75, and no oxide of Hf or Zr could be checked. Other temperatures are nearly unchecked, and the cold values can be much lower still, as Si₃N₄'s was at 100 K.", "at_300_k_w_per_m_k": 0.855, "along_x_y_and_z_at_300_k_w_per_m_k": [0.831, 0.867, 0.867], "by_temperature_w_per_m_k": {"100 K": 0.414, "150 K": 0.583, "200 K": 0.704, "250 K": 0.791, "300 K": 0.855, "400 K": 0.938, "500 K": 0.985, "600 K": 1.01}}, "dielectric_response": {"method": "Perturbation theory in r²SCAN+rVV10 by our DFT code, on a shifted 2×2×2 mesh, with the ions' part from the harmonic modes at Γ. One soft mode can dominate that part in a cell.", "known_error": "These weren't themselves checked against measurements. In 356 oxide cells both constants were a median 2% above those of a method in VASP, whose static constant erred by about 25% against measured oxides. That one was 1.6 to 1.8 times too high for five of nine films with much La or Zr, and only 0.4 to 0.6 of the four highest measured constants, those of Nb₂O₅, SrTa₂O₆, LaLuO₃ and a bismuth borate.", "electronic_dielectric_constant": 4.9, "static_dielectric_constant": 20.7, "mean_born_charges_e": {"Nb": 6.69, "O": -2.53, "Te": 4.53, "Ti": 5.19}}, "run_times": ["r²SCAN+rVV10 relaxation, perturbation theory with a field and Allen–Feldman sums in our DFT code (100 atoms): 630 s on 16 vCPUs (AMD EPYC)."]}